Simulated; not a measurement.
{"formula": "Pd8GeBi2", "space_group": "C2/m", "property": "plasma frequency and Fermi velocity", "method": {"name": "r²SCAN", "program": "The DFT code and BoltzTraP2 26.3.1", "known_error": "In our tests on 28 metals, its plasma frequencies missed the measured ones by 13% in the median and were mostly too high, most of all in the magnets Fe and FeSn, at 1.7 and 2.6 times the measured."}, "notes": ["BoltzTraP2 interpolated the bands from 908 irreducible k-points. The sums over the Fermi surface are at 300 K, without spin–orbit coupling. The plasma frequency is Drude's, unscreened. All electrons are taken to have one mean free path λ, which isn't calculated. Correlations that make electrons heavier are left out."], "values": {"plasma_frequency_eV": 3.91, "rms_fermi_velocity_1e5_m_per_s": 5.38, "resistivity_times_mean_free_path_1e-16_ohm_m2": 18.4, "lowest_plasma_frequency_eV": 3.31, "highest_plasma_frequency_eV": 4.44, "resistivity_times_mean_free_path_along_best_axis_1e-16_ohm_m2": 14.8, "resistivity_times_mean_free_path_along_worst_axis_1e-16_ohm_m2": 24.0}, "structure": {"cell": {"a": 14.88, "b": 4.349, "c": 5.992, "beta": 105.01}, "sites": [["Pd", "4i", 0.0833, 0, 0.4216], ["Pd", "4i", 0.155, 0, 0.9223], ["Pd", "4i", 0.3326, 0, 0.7878], ["Pd", "4i", 0.4772, 0, 0.2222], ["Ge", "2a", 0, 0, 0], ["Bi", "4i", 0.3067, 0, 0.3255]], "relaxed_in": "r²SCAN", "starting_structure": "a calculated one from the Alexandria database"}, "ground_state": {"method": "r²SCAN", "program": "dft", "energy_above_hull_meV_per_atom": 40, "magnetic_order": "none"}, "notes_on_the_results": {"notes": ["The plasma frequency is 4.44 eV along b, 3.90 normal to the ab plane and 3.31 along a, with a root mean square of 3.91. On their own k-mesh, these sums have 0.34 states per eV and atom at the Fermi level.", "The resistivity times λ is 14.8 × 10⁻¹⁶ Ω m² along b, 18.4 normal to the ab plane and 24.0 along a, with a harmonic mean of 18.4."]}, "run_times": {"this_property": ["r²SCAN single point with band energies, 5 runs (11 atoms, 240 k-points): from 13 s (bands at 124 k-points) to 30 s (bands at 320 k-points) on 16 vCPUs (AMD EPYC), summing to 1.8 min.", "BoltzTraP2, band interpolation and Boltzmann transport, 3 runs (11 atoms, 6 bands): from 5 s (348 irreducible k-points) to 7 s (908 irreducible k-points) on 4 vCPUs (Intel Xeon), summing to 18 s.", "Together these used 30 vCPU-minutes."]}}